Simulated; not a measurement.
{"material": "amorphous Ga₂Hf₂O₇ on Si₃Ge", "family": "amorphous insulators on silicon, germanium and other cubic channels", "design": {"channel": "Si3Ge", "host": "Hf", "guest": "Ga", "share": 0.5, "nitrogen": 0}, "what": "one periodic stack of amorphous Ga₂Hf₂O₇ and Si₃Ge(001), with two interfaces", "formula": "Ga22Hf22Ge24O93Si64", "method": "A stack is periodic, with two abrupt interfaces on Si₃Ge(001), and has no native oxide, interlayer, hydrogen or fixed charge. The insulator has just enough extra anions to take the electrons of the faces' cut bonds. The channel is an unstrained, ordered cell of eight atoms, and not a random alloy. The insulator was melted and quenched between the faces by the learned potential PET-MAD, with every mass set to 25 u, under restraints that keep the channel whole, its back bonds free of anions, the anions apart and the film unpolarised. Then r²SCAN relaxed it for up to about eight steps at one k-point, with the channel's inner planes held, and lined up the two sides by the potentials at their atoms. The insulator's edges are medians over 6 cells of the glass alone, which PET-MAD quenched and r²SCAN relaxed. They are from PBE0 with 1/ε∞ of exact exchange, in one snapshot of PET-MAD's zero-point and 300 K vibrations. The channel's edges are HSE06's at r²SCAN's lattice, with the valence edge raised as spin–orbit coupling raises r²SCAN's. The code is our DFT code, but for the channel's lattice and spin–orbit shift and the glass's ε∞, which are VASP's.", "check_against_measurements": {"summary": "This method failed its check, against internal photoemission from one group on 12 channels and photoemission from seven groups on silicon. Between channels, a change in the insulator's conduction edge over the channel's valence edge was 0.68 eV off (root mean square), where 0.5 was allowed and predicting no change gives 0.70. A change of insulator was 0.69 eV off for electrons, against 0.64, and 0.87 for holes, against 0.92. Without silica, both were about twice as far off as predicting no change. Against internal photoemission, the conduction edges of insulators other than silica lay 0.5 eV too low on silicon, on average, and 0.5 eV too high on germanium. Barriers for holes were 0.7 eV too high on average, and Al₂O₃'s and HfO₂'s on silicon 0.9 to 2.3 eV too high. Nine of the alloy channels weren't compared, SiGe among them. The channel's gap, which the barrier for electrons subtracts, is unchecked, as are the density, the permittivity and the bonds.", "properties": {}}, "caveats": ["The potential feels no long-range field, and it sets where the ions near the interface end up, and so the interface's dipole. Melting eight pairs again in r²SCAN moved their mean barriers by up to 0.7 eV, and the standard errors leave that out.", "A stack has a gap if r²SCAN gives it over 0.3 eV at its one k-point. The others are averaged in, and the mean is unsound if they are the majority.", "By our own rule, a cell is partly crystallised if its cations' strongest Bragg peak is over half a perfect crystal's. Glassy ones have 0.15 to 0.4 of it, and some lie between.", "The hybrid's gaps of these glasses can miss those of real films by about 2 eV either way. Silica's is 9.9 eV against a measured 8.9 (Afanas'ev and Stesmans, 2000)."], "against_photoemission": "This very pair wasn't compared. In the check's Al₂Hf₂O₇ on Si, the insulator's conduction edge over the channel's valence edge is 0.76 eV below one group's measured value, and the barrier for holes is 1.77 eV above one group's measured value. In the check's HfO₂ on Si, the insulator's conduction edge over the channel's valence edge is 0.65 eV below the median of 3 series of measurements (whose values span 0.1 eV), and the barrier for holes is 1.12 eV above the median of 6 series of measurements (whose values span 0.6 eV). In the check's Hf₀.₇Si₀.₃O₂ on Si, the insulator's conduction edge over the channel's valence edge is 0.37 eV below the median of 2 series of measurements (whose values span 0.5 eV), and the barrier for holes is 1.20 eV above the median of 2 series of measurements (whose values span 0.6 eV). In the check's Hf₀.₉Si₀.₁O₂ on Si, the insulator's conduction edge over the channel's valence edge is 0.25 eV below one group's measured value, and the barrier for holes is 0.63 eV above one group's measured value. This design may miss by another amount.", "this_stack": {"electron_barrier_ev": 1.022, "hole_barrier_ev": 3.659, "r2scan_gap_at_one_k_point_ev": 1.051}, "mean_of_all_stacks": {"electron_barrier_ev": 1.142, "hole_barrier_ev": 3.539, "percent_with_a_gap": 60.0}, "partly_crystallised": false, "strongest_bragg_peak_of_the_cations": 0.219, "mean_atom_of_the_channel_faces": {"bonds_to_insulator_anions": 2.0, "bonds_to_insulator_cations": 0.0, "bonds_along_the_face": 0.0, "share_with_under_four_bonds": 0.0}, "largest_force_left_ev_angstrom": 0.077, "quench_ps": 14.4, "structure_from_learned_potential": {"lattice_angstrom": [[10.99, 0.0, 0.0], [0.0, 10.99, 0.0], [0.0, 0.0, 30.281]], "sites_fractional": [["Si", 0.0091, 0.0162, 0.4535], ["Si", 0.2282, 0.2114, 0.4539], ["Si", 0.0218, 0.5255, 0.4564], ["Si", 0.2353, 0.7212, 0.462], ["Si", 0.5124, 0.0223, 0.4566], ["Si", 0.7325, 0.2126, 0.4576], ["Si", 0.5337, 0.5109, 0.4583], ["Si", 0.735, 0.7195, 0.4599], ["Ge", 0.1233, 0.3704, 0.4134], ["Si", 0.3767, 0.1223, 0.4078], ["Ge", 0.1243, 0.8633, 0.4142], ["Si", 0.3813, 0.6203, 0.4149], ["Ge", 0.6331, 0.367, 0.4123], ["Si", 0.8723, 0.1213, 0.4075], ["Ge", 0.622, 0.8677, 0.4153], ["Si", 0.879, 0.6273, 0.4106], ["Si", 0.9977, 0.2509, 0.3641], ["Ge", 0.248, 0.9945, 0.3643], ["Si", 0.9984, 0.7504, 0.364], ["Ge", 0.2527, 0.498, 0.3661], ["Si", 0.5001, 0.2515, 0.364], ["Ge", 0.7457, 0.9926, 0.3641], ["Si", 0.4975, 0.748, 0.3661], ["Ge", 0.7538, 0.4989, 0.3645], ["Si", 0.1236, 0.1264, 0.3176], ["Si", 0.3764, 0.3736, 0.3176], ["Si", 0.1236, 0.6264, 0.3176], ["Si", 0.3764, 0.8736, 0.3176], ["Si", 0.6236, 0.1264, 0.3176], ["Si", 0.8764, 0.3736, 0.3176], ["Si", 0.6236, 0.6264, 0.3176], ["Si", 0.8764, 0.8736, 0.3176], ["Si", 0.9986, 0.0014, 0.2732], ["Si", 0.2514, 0.2486, 0.2732], ["Si", 0.9986, 0.5014, 0.2732], ["Si", 0.2514, 0.7486, 0.2732], ["Si", 0.4986, 0.0014, 0.2732], ["Si", 0.7514, 0.2486, 0.2732], ["Si", 0.4986, 0.5014, 0.2732], ["Si", 0.7514, 0.7486, 0.2732], ["Ge", 0.1236, 0.3736, 0.2278], ["Si", 0.3764, 0.1264, 0.2278], ["Ge", 0.1236, 0.8736, 0.2278], ["Si", 0.3764, 0.6264, 0.2278], ["Ge", 0.6236, 0.3736, 0.2278], ["Si", 0.8764, 0.1264, 0.2278], ["Ge", 0.6236, 0.8736, 0.2278], ["Si", 0.8764, 0.6264, 0.2278], ["Si", 0.9986, 0.2486, 0.1815], ["Ge", 0.2514, 0.0014, 0.1815], ["Si", 0.9986, 0.7486, 0.1815], ["Ge", 0.2514, 0.5014, 0.1815], ["Si", 0.4986, 0.2486, 0.1815], ["Ge", 0.7514, 0.0014, 0.1815], ["Si", 0.4986, 0.7486, 0.1815], ["Ge", 0.7514, 0.5014, 0.1815], ["Si", 0.1236, 0.1264, 0.1361], ["Si", 0.3764, 0.3736, 0.1361], ["Si", 0.1236, 0.6264, 0.1361], ["Si", 0.3764, 0.8736, 0.1361], ["Si", 0.6236, 0.1264, 0.1361], ["Si", 0.8764, 0.3736, 0.1361], ["Si", 0.6236, 0.6264, 0.1361], ["Si", 0.8764, 0.8736, 0.1361], ["Si", 0.0006, 0.0023, 0.095], ["Si", 0.2538, 0.2517, 0.0893], ["Si", 0.0062, 0.4931, 0.0888], ["Si", 0.2562, 0.7445, 0.0922], ["Si", 0.5037, 0.9994, 0.0903], ["Si", 0.7597, 0.2425, 0.0905], ["Si", 0.5041, 0.4969, 0.0916], ["Si", 0.756, 0.7406, 0.0926], ["Ge", 0.1218, 0.3612, 0.0368], ["Si", 0.3962, 0.1408, 0.0457], ["Ge", 0.1254, 0.8756, 0.0535], ["Si", 0.3843, 0.6252, 0.0463], ["Ge", 0.635, 0.3687, 0.0471], ["Si", 0.8935, 0.1222, 0.0451], ["Ge", 0.6257, 0.8587, 0.0476], ["Si", 0.8879, 0.6259, 0.046], ["Si", 0.0349, 0.1944, 0.989], ["Ge", 0.2564, 0.0081, 0.0126], ["Si", 0.9952, 0.7725, 0.0049], ["Ge", 0.2766, 0.4885, 0.9969], ["Si", 0.5007, 0.2817, 0.9951], ["Ge", 0.7815, 0.9666, 0.0088], ["Si", 0.5345, 0.7115, 0.9995], ["Ge", 0.7569, 0.5013, 0.9998], ["Ga", 0.2083, 0.3052, 0.7989], ["Hf", 0.4882, 0.4145, 0.5673], ["O", 0.0901, 0.7065, 0.9731], ["O", 0.1973, 0.9797, 0.667], ["O", 0.8572, 0.646, 0.6245], ["O", 0.353, 0.9138, 0.9824], ["Hf", 0.7573, 0.3481, 0.796], ["Ga", 0.9738, 0.4138, 0.5522], ["O", 0.5403, 0.6517, 0.6702], ["Ga", 0.8985, 0.5095, 0.8991], ["Ga", 0.1451, 0.6706, 0.9186], ["O", 0.4931, 0.4038, 0.6899], ["Hf", 0.0951, 0.8745, 0.7178], ["Ga", 0.2353, 0.4709, 0.6016], ["O", 0.9493, 0.4819, 0.4995], ["O", 0.9523, 0.7575, 0.7272], ["O", 0.8065, 0.2174, 0.6938], ["O", 0.0395, 0.2554, 0.5461], ["O", 0.1752, 0.2934, 0.7396], ["Hf", 0.6774, 0.3276, 0.8991], ["O", 0.7271, 0.4427, 0.6695], ["O", 0.1488, 0.4404, 0.8278], ["Hf", 0.599, 0.9797, 0.5987], ["Hf", 0.8414, 0.8878, 0.5514], ["Ga", 0.3373, 0.8798, 0.6645], ["O", 0.1125, 0.9011, 0.7847], ["O", 0.6022, 0.3094, 0.8376], ["O", 0.011, 0.8259, 0.5803], ["Ga", 0.2115, 0.432, 0.8868], ["O", 0.6169, 0.1233, 0.4687], ["Hf", 0.8306, 0.7769, 0.6745], ["Hf", 0.5283, 0.8804, 0.8295], ["O", 0.0671, 0.0655, 0.7312], ["Hf", 0.084, 0.9968, 0.6102], ["O", 0.9397, 0.9996, 0.503], ["O", 0.7012, 0.9988, 0.5469], ["O", 0.2776, 0.5439, 0.9382], ["O", 0.0646, 0.5182, 0.9067], ["O", 0.607, 0.5435, 0.5894], ["Ga", 0.3749, 0.8932, 0.9242], ["O", 0.2965, 0.7507, 0.8961], ["Hf", 0.4457, 0.6103, 0.9012], ["O", 0.8689, 0.4603, 0.757], ["O", 0.7542, 0.9373, 0.7029], ["O", 0.5356, 0.7085, 0.8552], ["O", 0.3744, 0.5539, 0.5844], ["Ga", 0.8634, 0.3777, 0.7], ["Ga", 0.6673, 0.0053, 0.9111], ["O", 0.3264, 0.2327, 0.6796], ["O", 0.3112, 0.3318, 0.5795], ["Hf", 0.6175, 0.2605, 0.6793], ["O", 0.3212, 0.7948, 0.6123], ["Ga", 0.8624, 0.6411, 0.7635], ["O", 0.3729, 0.4803, 0.8618], ["O", 0.5006, 0.9117, 0.6683], ["O", 0.9844, 0.6529, 0.807], ["Ga", 0.1021, 0.5328, 0.6871], ["O", 0.2719, 0.8033, 0.7153], ["O", 0.197, 0.1627, 0.6142], ["Hf", 0.5978, 0.5367, 0.72], ["O", 0.0406, 0.9962, 0.8593], ["O", 0.8197, 0.6537, 0.8852], ["O", 0.2831, 0.776, 0.5088], ["O", 0.698, 0.0356, 0.9671], ["O", 0.745, 0.6582, 0.7169], ["Hf", 0.3301, 0.4061, 0.7184], ["O", 0.5229, 0.8236, 0.5724], ["O", 0.8188, 0.4052, 0.8593], ["O", 0.5744, 0.2656, 0.9491], ["O", 0.061, 0.766, 0.8778], ["Ga", 0.4828, 0.4199, 0.8188], ["O", 0.8025, 0.4373, 0.9463], ["O", 0.9919, 0.204, 0.9381], ["O", 0.7626, 0.7173, 0.8066], ["Ga", 0.3726, 0.1977, 0.621], ["O", 0.5128, 0.9517, 0.8952], ["Hf", 0.4819, 0.6833, 0.6115], ["O", 0.0846, 0.681, 0.6609], ["O", 0.5246, 0.2864, 0.6143], ["O", 0.8438, 0.3915, 0.5866], ["Ga", 0.1347, 0.5865, 0.7967], ["O", 0.7445, 0.9062, 0.8696], ["Hf", 0.1453, 0.1873, 0.6863], ["Hf", 0.0115, 0.0654, 0.796], ["Ga", 0.9085, 0.151, 0.5341], ["Ga", 0.0222, 0.6735, 0.605], ["O", 0.3957, 0.3814, 0.9862], ["Ga", 0.6808, 0.6129, 0.8475], ["Hf", 0.5862, 0.96, 0.7266], ["O", 0.6224, 0.0071, 0.7945], ["O", 0.425, 0.0503, 0.5941], ["Hf", 0.1316, 0.1293, 0.8982], ["O", 0.4423, 0.9794, 0.501], ["O", 0.796, 0.7675, 0.506], ["O", 0.2453, 0.4705, 0.6615], ["O", 0.4965, 0.4388, 0.5035], ["O", 0.7211, 0.1446, 0.8806], ["O", 0.8944, 0.8651, 0.9837], ["O", 0.6367, 0.6084, 0.9894], ["Ga", 0.3611, 0.7194, 0.7585], ["O", 0.549, 0.1293, 0.7153], ["O", 0.9116, 0.0506, 0.5852], ["Hf", 0.1972, 0.8679, 0.8453], ["O", 0.1807, 0.5383, 0.7407], ["O", 0.2456, 0.987, 0.9], ["O", 0.1317, 0.6177, 0.4731], ["O", 0.6572, 0.3498, 0.7414], ["O", 0.5998, 0.5057, 0.8942], ["O", 0.0032, 0.1379, 0.6498], ["Hf", 0.3491, 0.9034, 0.549], ["Hf", 0.8389, 0.0627, 0.6573], ["O", 0.3703, 0.3418, 0.7833], ["O", 0.4824, 0.7377, 0.9502], ["O", 0.8741, 0.9456, 0.8016], ["O", 0.1945, 0.0088, 0.5549], ["O", 0.9681, 0.9112, 0.6639], ["O", 0.7996, 0.2416, 0.5045], ["O", 0.7595, 0.8766, 0.6182], ["O", 0.0166, 0.3899, 0.6789], ["O", 0.6335, 0.6155, 0.4732], ["O", 0.1363, 0.1789, 0.8276], ["O", 0.4244, 0.5652, 0.7458], ["O", 0.3607, 0.922, 0.8252], ["O", 0.6739, 0.1134, 0.6359], ["O", 0.1174, 0.1139, 0.4656], ["Ga", 0.1999, 0.1943, 0.5514], ["O", 0.0857, 0.5247, 0.5823], ["Hf", 0.8945, 0.7984, 0.8467], ["O", 0.5013, 0.8182, 0.7628], ["Ga", 0.7579, 0.0549, 0.8271], ["O", 0.1511, 0.0998, 0.9782], ["O", 0.2849, 0.2364, 0.5024], ["O", 0.6219, 0.5157, 0.7984], ["Ga", 0.7606, 0.5088, 0.6134], ["O", 0.8522, 0.1861, 0.7998], ["O", 0.2528, 0.7046, 0.8064], ["O", 0.2278, 0.2774, 0.9033]]}, "structure_after_r2scan": {"lattice_angstrom": [[10.99, 0.0, 0.0], [0.0, 10.99, 0.0], [0.0, 0.0, 30.281]], "sites_fractional": [["Si", 0.0021, 0.0235, 0.4519], ["Si", 0.2229, 0.2171, 0.4518], ["Si", 0.0186, 0.5309, 0.4534], ["Si", 0.2304, 0.7273, 0.4592], ["Si", 0.5066, 0.0277, 0.4534], ["Si", 0.727, 0.2186, 0.4534], ["Si", 0.5279, 0.5185, 0.4556], ["Si", 0.7307, 0.7253, 0.4571], ["Ge", 0.1197, 0.3746, 0.412], ["Si", 0.3716, 0.1273, 0.4064], ["Ge", 0.118, 0.8686, 0.4139], ["Si", 0.3775, 0.6263, 0.4135], ["Ge", 0.627, 0.3728, 0.4109], ["Si", 0.8682, 0.1255, 0.4055], ["Ge", 0.6172, 0.8715, 0.4142], ["Si", 0.876, 0.6325, 0.4092], ["Si", 0.9977, 0.2514, 0.3629], ["Ge", 0.2462, 0.9954, 0.3637], ["Si", 0.9981, 0.7517, 0.3629], ["Ge", 0.2524, 0.4999, 0.365], ["Si", 0.499, 0.252, 0.3629], ["Ge", 0.7445, 0.993, 0.363], ["Si", 0.4968, 0.7487, 0.3647], ["Ge", 0.7534, 0.5005, 0.3635], ["Si", 0.1236, 0.1264, 0.3176], ["Si", 0.3764, 0.3736, 0.3176], ["Si", 0.1236, 0.6264, 0.3176], ["Si", 0.3764, 0.8736, 0.3176], ["Si", 0.6236, 0.1264, 0.3176], ["Si", 0.8764, 0.3736, 0.3176], ["Si", 0.6236, 0.6264, 0.3176], ["Si", 0.8764, 0.8736, 0.3176], ["Si", 0.9986, 0.0014, 0.2732], ["Si", 0.2514, 0.2486, 0.2732], ["Si", 0.9986, 0.5014, 0.2732], ["Si", 0.2514, 0.7486, 0.2732], ["Si", 0.4986, 0.0014, 0.2732], ["Si", 0.7514, 0.2486, 0.2732], ["Si", 0.4986, 0.5014, 0.2732], ["Si", 0.7514, 0.7486, 0.2732], ["Ge", 0.1236, 0.3736, 0.2278], ["Si", 0.3764, 0.1264, 0.2278], ["Ge", 0.1236, 0.8736, 0.2278], ["Si", 0.3764, 0.6264, 0.2278], ["Ge", 0.6236, 0.3736, 0.2278], ["Si", 0.8764, 0.1264, 0.2278], ["Ge", 0.6236, 0.8736, 0.2278], ["Si", 0.8764, 0.6264, 0.2278], ["Si", 0.9986, 0.2486, 0.1815], ["Ge", 0.2514, 0.0014, 0.1815], ["Si", 0.9986, 0.7486, 0.1815], ["Ge", 0.2514, 0.5014, 0.1815], ["Si", 0.4986, 0.2486, 0.1815], ["Ge", 0.7514, 0.0014, 0.1815], ["Si", 0.4986, 0.7486, 0.1815], ["Ge", 0.7514, 0.5014, 0.1815], ["Si", 0.1236, 0.1264, 0.1361], ["Si", 0.3764, 0.3736, 0.1361], ["Si", 0.1236, 0.6264, 0.1361], ["Si", 0.3764, 0.8736, 0.1361], ["Si", 0.6236, 0.1264, 0.1361], ["Si", 0.8764, 0.3736, 0.1361], ["Si", 0.6236, 0.6264, 0.1361], ["Si", 0.8764, 0.8736, 0.1361], ["Si", 0.998, 0.0043, 0.0947], ["Si", 0.2506, 0.255, 0.089], ["Si", 0.002, 0.496, 0.0883], ["Si", 0.2523, 0.7483, 0.0918], ["Si", 0.4999, 0.0026, 0.0896], ["Si", 0.7558, 0.2458, 0.09], ["Si", 0.5006, 0.4991, 0.0911], ["Si", 0.75, 0.7447, 0.0919], ["Ge", 0.1164, 0.3653, 0.0356], ["Si", 0.3883, 0.1436, 0.0443], ["Ge", 0.1194, 0.8771, 0.0519], ["Si", 0.3786, 0.628, 0.0454], ["Ge", 0.6279, 0.3697, 0.0452], ["Si", 0.8871, 0.1235, 0.0446], ["Ge", 0.6191, 0.8629, 0.0454], ["Si", 0.8805, 0.6277, 0.0455], ["Si", 0.0253, 0.2002, 0.989], ["Ge", 0.2451, 0.0146, 0.0113], ["Si", 0.9844, 0.7757, 0.0045], ["Ge", 0.2694, 0.4926, 0.996], ["Si", 0.4883, 0.2862, 0.994], ["Ge", 0.7754, 0.971, 0.0069], ["Si", 0.5258, 0.7141, 0.9984], ["Ge", 0.7456, 0.5072, 0.999], ["Ga", 0.1813, 0.3172, 0.7938], ["Hf", 0.4716, 0.4303, 0.5648], ["O", 0.0755, 0.7095, 0.9712], ["O", 0.1806, 0.9877, 0.6649], ["O", 0.8395, 0.6664, 0.6216], ["O", 0.3392, 0.9202, 0.9799], ["Hf", 0.732, 0.3548, 0.7944], ["Ga", 0.9583, 0.4283, 0.5501], ["O", 0.5198, 0.67, 0.6671], ["Ga", 0.8778, 0.5146, 0.8972], ["Ga", 0.1274, 0.6783, 0.9168], ["O", 0.4708, 0.4193, 0.6869], ["Hf", 0.0751, 0.8802, 0.7151], ["Ga", 0.2168, 0.4874, 0.5994], ["O", 0.9423, 0.4893, 0.4959], ["O", 0.9327, 0.7628, 0.7227], ["O", 0.7926, 0.2412, 0.691], ["O", 0.0258, 0.269, 0.5442], ["O", 0.1494, 0.3036, 0.7332], ["Hf", 0.6566, 0.3345, 0.8979], ["O", 0.7, 0.4606, 0.6662], ["O", 0.1255, 0.4509, 0.8244], ["Hf", 0.5867, 0.9985, 0.5955], ["Hf", 0.8262, 0.8999, 0.5491], ["Ga", 0.3211, 0.8849, 0.6631], ["O", 0.0924, 0.9087, 0.7828], ["O", 0.5789, 0.3172, 0.8351], ["O", 0.9961, 0.8407, 0.5776], ["Ga", 0.1908, 0.4409, 0.8838], ["O", 0.6136, 0.1269, 0.4642], ["Hf", 0.8063, 0.7948, 0.6721], ["Hf", 0.5116, 0.8892, 0.8284], ["O", 0.0459, 0.0692, 0.729], ["Hf", 0.068, 0.0068, 0.6068], ["O", 0.9294, 0.0105, 0.5012], ["O", 0.6888, 0.0141, 0.5436], ["O", 0.2592, 0.5495, 0.9364], ["O", 0.0446, 0.5277, 0.9025], ["O", 0.5906, 0.5598, 0.5862], ["Ga", 0.3561, 0.9025, 0.9222], ["O", 0.2781, 0.7599, 0.8945], ["Hf", 0.425, 0.6177, 0.9009], ["O", 0.8415, 0.4753, 0.7575], ["O", 0.7334, 0.955, 0.7003], ["O", 0.5128, 0.717, 0.8537], ["O", 0.357, 0.5689, 0.5818], ["Ga", 0.8381, 0.4052, 0.6996], ["Ga", 0.6495, 0.014, 0.9101], ["O", 0.3144, 0.2449, 0.6765], ["O", 0.2926, 0.3476, 0.5773], ["Hf", 0.5994, 0.2779, 0.6767], ["O", 0.3066, 0.8104, 0.609], ["Ga", 0.8386, 0.6537, 0.7613], ["O", 0.3496, 0.4913, 0.8591], ["O", 0.4802, 0.9309, 0.667], ["O", 0.9629, 0.6692, 0.8038], ["Ga", 0.0824, 0.5656, 0.6857], ["O", 0.2543, 0.8153, 0.7144], ["O", 0.1852, 0.1694, 0.6115], ["Hf", 0.5737, 0.5526, 0.7174], ["O", 0.0237, 0.0086, 0.8575], ["O", 0.7983, 0.6581, 0.8822], ["O", 0.2767, 0.7856, 0.5058], ["O", 0.6977, 0.0438, 0.9642], ["O", 0.7221, 0.674, 0.7142], ["Hf", 0.3065, 0.4205, 0.7146], ["O", 0.5096, 0.8407, 0.5699], ["O", 0.7974, 0.4116, 0.8565], ["O", 0.5583, 0.2642, 0.9471], ["O", 0.0423, 0.7746, 0.8755], ["Ga", 0.4577, 0.427, 0.8172], ["O", 0.7832, 0.4422, 0.9436], ["O", 0.9795, 0.2152, 0.9383], ["O", 0.7387, 0.7261, 0.8049], ["Ga", 0.3585, 0.2126, 0.6177], ["O", 0.4945, 0.9604, 0.8934], ["Hf", 0.467, 0.698, 0.6078], ["O", 0.0823, 0.7136, 0.6573], ["O", 0.5089, 0.3022, 0.6115], ["O", 0.8216, 0.4108, 0.5808], ["Ga", 0.1126, 0.5991, 0.7953], ["O", 0.7212, 0.9137, 0.8672], ["Hf", 0.1412, 0.1776, 0.6844], ["Hf", 0.9919, 0.0725, 0.794], ["Ga", 0.8961, 0.163, 0.5319], ["Ga", 0.006, 0.6898, 0.6041], ["O", 0.3889, 0.3895, 0.981], ["Ga", 0.656, 0.6204, 0.8455], ["Hf", 0.5669, 0.9753, 0.7253], ["O", 0.6028, 0.0178, 0.7926], ["O", 0.4132, 0.0686, 0.5892], ["Hf", 0.1137, 0.1383, 0.8976], ["O", 0.433, 0.9899, 0.4978], ["O", 0.7863, 0.778, 0.5037], ["O", 0.2193, 0.4871, 0.6592], ["O", 0.4853, 0.4497, 0.5012], ["O", 0.7004, 0.153, 0.8779], ["O", 0.8862, 0.8681, 0.9814], ["O", 0.6297, 0.6148, 0.9852], ["Ga", 0.3422, 0.733, 0.7583], ["O", 0.5348, 0.1446, 0.7125], ["O", 0.8987, 0.065, 0.5837], ["Hf", 0.1787, 0.8787, 0.8436], ["O", 0.1575, 0.5519, 0.7391], ["O", 0.2299, 0.9972, 0.8968], ["O", 0.1303, 0.6203, 0.4702], ["O", 0.6369, 0.3659, 0.7382], ["O", 0.5766, 0.5106, 0.8916], ["O", 0.993, 0.1572, 0.6486], ["Hf", 0.3368, 0.9171, 0.5457], ["Hf", 0.8264, 0.0846, 0.657], ["O", 0.3446, 0.3554, 0.7794], ["O", 0.4683, 0.7396, 0.9494], ["O", 0.8548, 0.952, 0.8006], ["O", 0.1782, 0.0177, 0.5519], ["O", 0.9472, 0.927, 0.6617], ["O", 0.7911, 0.2519, 0.5005], ["O", 0.7397, 0.8905, 0.6151], ["O", 0.9675, 0.4583, 0.6706], ["O", 0.6309, 0.6197, 0.4702], ["O", 0.114, 0.1898, 0.823], ["O", 0.4002, 0.5808, 0.7411], ["O", 0.3432, 0.9282, 0.8225], ["O", 0.664, 0.1323, 0.6327], ["O", 0.111, 0.1207, 0.4629], ["Ga", 0.1855, 0.2073, 0.5493], ["O", 0.0682, 0.5432, 0.5794], ["Hf", 0.8737, 0.8036, 0.8458], ["O", 0.4838, 0.8291, 0.7608], ["Ga", 0.7389, 0.0623, 0.8254], ["O", 0.1399, 0.1052, 0.9755], ["O", 0.2757, 0.243, 0.501], ["O", 0.5935, 0.5256, 0.7965], ["Ga", 0.7455, 0.5252, 0.6116], ["O", 0.8281, 0.1931, 0.7961], ["O", 0.2328, 0.7147, 0.8051], ["O", 0.2103, 0.2853, 0.8983]]}, "definitions": "The barrier for holes is the channel's valence edge less the insulator's, and that for electrons is the insulator's conduction edge less the channel's. By our own rule, the glass's valence edge passes over one filled level for every 20 anions, which in oxides usually puts it 0.2 to 0.7 eV under the highest, and with nitrogen can put it further. Its conduction edge passes over up to as many empty levels that are spread over fewer than ten atoms.", "run_times": ["r²SCAN and HSE06 on the channel's crystal in our DFT code (8 atoms): 120 s on 16 vCPUs (Intel Xeon).", "melt, quench and vibrations of the glass with PET-MAD, 6 runs (110 atoms): 1,076 to 1,685 s each on 4 vCPUs (Intel Xeon).", "r²SCAN relaxation of the glass in our DFT code, 6 runs (110 atoms): 216 to 539 s each on 16 vCPUs (AMD EPYC).", "levels of the glass in our DFT code, once with HSE06 and twice with dielectric-dependent PBE0, 6 runs (110 atoms): 463 to 854 s each on 16 vCPUs (AMD EPYC, Intel Xeon).", "melt and quench of the insulator on the channel with PET-MAD, 10 runs (225 atoms): 905 to 1,624 s each on 16 vCPUs (AMD EPYC, Intel Xeon).", "r²SCAN relaxation of the stack in our DFT code, 10 runs (225 atoms): 192 to 429 s each on 16 vCPUs (AMD EPYC, Intel Xeon)."]}